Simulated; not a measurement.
{"formula": "Ba2Bi", "space_group": "P4/nmm", "property": "relaxed structure and formation energy", "method": {"name": "r²SCAN+rVV10", "program": "our DFT code", "known_error": "On compounds with a large volume per atom in our tests, it missed measured formation enthalpies by 0.06 eV per atom and volumes by 1.7% on average. Its competing phases and elements may have used any of our builds. Put on one zero, their energies agreed within 0.13 meV per atom in nine of ten, but about one magnetic run in fifty ended in another state."}, "notes": ["A learned potential took the relaxation's first steps, and DFT finished it. No distortion of lower symmetry was looked for, except any that an order of spins or orbitals brings, so the crystal may be unstable against one.", "The values with spin–orbit coupling rest on a further run, with no atom moved and the spins started along c. All the others leave it out. In our tests on six compounds, our DFT code and VASP differed by 0.01 eV per atom on average in the coupling's effect on the formation energy.", "The hull is built from a list of measured and predicted phases of these elements, in the same method. Most of those were relaxed by a learned potential and then loosely by DFT, which in a few left the potential's cell as it was.", "Without spin–orbit coupling, which lowers free atoms of Tl, Pb, Bi and Po, the cohesive energy is too high.", "A label such as Ba1 counts that element's sites, in the structure's order.", "The formation energy is relative to bcc Ba and rhombohedral Bi.", "Its gap is called direct or indirect in the zone of the magnetic cell, which is twice as large as the crystal's primitive cell and folds its bands.", "Without spin–orbit coupling, the gap in r²SCAN+rVV10 of a compound of Pb, Bi or Po can be far wider than the real one, as it is in PbTe and Bi₂Te₃.", "r²SCAN+rVV10 can choose the wrong magnetic order, or give one to a crystal that really has none."], "structure": {"origin_choice": 2, "cell": {"a": 5.223, "c": 9.717}, "sites": [["Ba", "2a", 0.75, 0.25, 0], ["Ba", "2c", 0.25, 0.25, 0.3588], ["Bi", "2c", 0.25, 0.25, 0.7295]], "relaxed_in": "r²SCAN+rVV10", "before_relaxation": {"source": "a calculated one from the Alexandria database", "space_group": "P4/nmm", "origin_choice": 2, "cell": {"a": 5.319, "c": 9.789}, "sites": [["Ba", "2a", 0.75, 0.25, 0], ["Ba", "2c", 0.25, 0.25, 0.3594], ["Bi", "2c", 0.25, 0.25, 0.7307]]}}, "values": {"formation_energy_eV_per_atom": -1.002, "energy_above_hull_meV_per_atom": 25, "cohesive_energy_eV_per_atom": 3.34, "band_gap_eV": 0.29, "gap_is_direct": false, "least_direct_gap_eV": 0.51, "density_g_per_cm3": 6.06, "volume_Å3_per_atom": 44.17, "magnetic_order": "antiferromagnetic", "kind_of_order_is_decided_in_this_method": true, "net_moment_μB_per_formula_unit": 0.0, "formation_energy_with_spin_orbit_eV_per_atom": -0.987, "band_gap_with_spin_orbit_eV": 0.22, "dimensions_of_bonding": 3, "is_polar": false, "nearest_neighbours_Å": {"Ba–Bi": 3.6, "Ba–Ba": 3.69}, "neighbours": {"Ba1": "8 Ba (4 at 3.69 and 4 at 4.36 Å) and 4 Bi at 3.70 Å [distorted cuboctahedron]", "Ba2": "5 Bi (1 at 3.60 and 4 at 3.79 Å) and 8 Ba (4 at 4.36 and 4 at 4.60 Å)", "Bi": "9 Ba (1 at 3.60, 4 at 3.70 and 4 at 3.79 Å)"}, "lowest_mixture_of_other_formulas": [{"formula": "Ba5Bi3", "space_group": "P6_3/mcm", "share_of_atoms": 0.889, "formation_energy_eV_per_atom": -1.155, "structure_is_from": "the Materials Project"}, {"formula": "Ba", "share_of_atoms": 0.111}], "energy_above_that_mixture_meV_per_atom": 25}, "notes_on_the_results": {"notes": ["Another structure of this formula, one from the Materials Project in space group I4/mmm, lies 4 meV per atom below the crystal, which counts as a tie, and has nearly the same volume.", "Spin–orbit coupling changes the gap by at most a third, and on average narrows the direct gaps by under a third of the least one, so the bands are taken not to be inverted by it."]}, "run_times": {"relaxation_and_ground_state": ["The learned potential PET-MAD, first guess at the structure, which DFT may not use (6 atoms): 12 s on 4 vCPUs (Intel Xeon).", "Our DFT code, r²SCAN+rVV10 single point, 7 runs: from 6 s (6 atoms, 128 k-points, light settings) to 18 s (12 atoms, 64 k-points, spin-polarised, light settings) on 4 vCPUs, summing to 86 s.", "Our DFT code, r²SCAN+rVV10 single point, 4 runs (12 atoms, spin-polarised, light settings): from 8 s to 11 s (both of those: 64 k-points) on 16 vCPUs, summing to 37 s.", "Our DFT code, r²SCAN+rVV10 relaxation, 4 runs (spin-polarised): from 10 s (6 atoms, 150 k-points, 6 steps) to 18 s (6 atoms, 384 k-points, 5 steps) on 16 vCPUs (AMD EPYC), summing to 54 s.", "Our DFT code, r²SCAN+rVV10 single point with band energies, 3 runs (12 atoms, spin-polarised): from 9 s (32 k-points, bands at 13 k-points) to 19 s (196 k-points, bands at 40 k-points) on 16 vCPUs (AMD EPYC), summing to 43 s.", "Our DFT code, r²SCAN+rVV10+SOC single point with band energies, 2 runs (12 atoms, 32 k-points): 19 s (with a search for the band edges over many further k-points) and 27 s (bands at 13 k-points) on 16 vCPUs (AMD EPYC).", "Together these used 55 vCPU-minutes."]}}